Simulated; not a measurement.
{"property": "core-level binding energies and their shifts (XPS)", "surface": "bare TiN(100)", "species": "WCl6 (tungsten hexachloride), after a reaction on the surface. It is split into Cl4W (bonded to the surface's N and Ti) and 2 × Cl (bonded to the surface's Ti). Within the adsorbate 2 W–Cl bonds opened.", "structure_from": "r²SCAN+rVV10 in our DFT code relaxed it, after a search with a learned potential. That search was for the whole adsorbate and met this product on the way, so other products may lie lower, and the barrier to it wasn't calculated. In that functional it lies at -7.00 eV from the clean slab and the free adsorbate.", "series": ["Core levels of the products of the adsorption of compounds of W on bare TiN(100), changing the ligands", "Core levels of the products of the adsorption of WCl6 on the metals, nitrides and oxides that meet in selective deposition, changing the surface"], "slab": "The slab was cut from the bulk crystal, with 4 atomic layers. The lowest 2 are held at the bulk's places. Here its cell has 52 Ti, 52 N, W and 6 Cl in all, on 1.16 nm², which makes 0.86 of the added species per nm².", "definition": "A binding energy is the energy that takes one electron out of that atom's core shell, with the other electrons relaxed and the nuclei held, as in the main line of an X-ray photoelectron spectrum (XPS). It counts from the Fermi level. For a shift from a gas, the clean face's work function is added. A shift is this line less the other, so that a positive one is a higher binding energy. Its initial-state part is the change in the depth of the shell's Kohn–Sham level without a hole, and its final-state part is the rest, which is negative where the hole is better screened. Satellites, multiplets and vibrations are left out.", "method": "Plane-wave PAW DFT in VASP 6.6.1, in r²SCAN, RPBE and PBEsol, all on that one structure, with a cutoff of 450 eV, real-space projectors, Gaussian smearing of 0.15 eV, a Γ-centred 3×3 mesh, and the Coulomb kernel cut off across the vacuum. The PAW files are Ti_sv, N_GW, W_sv_GW and Cl_GW. Each energy is the difference of two self-consistent total energies, with and without the hole (ΔSCF). The hole is spherical and has no spin, and the rest of the core is frozen. The runs have no spin. The electron goes to the Fermi level. Our own classical correction, for a charge and its mirror image with the calculated dipole, takes out the repulsion of the hole's periodic images. Charges are Bader's, from critic2, and count the hole's own. They're only a rough guide to a shift, since a hole makes its atom's basin swell, and the border between two atoms of one element moves easily. So a species' gain of Bader electrons overstates what the hole draws from the slab, most of all where its atom is bonded to the surface. A bond here is a distance within about 0.4 Å of the sum of two covalent radii.", "scale": "The calculation gives only differences, so each functional is made to match one measured line of each element, which no shift depends on: W 4f7/2 at 31.4 eV from the Fermi level in tungsten (as given by the X-Ray Data Booklet); Cl 2p3/2 at 207.39 eV in HCl gas (as given by Beach, 1985); Ti 2p3/2 at 453.8 eV from the Fermi level in titanium (as given by the X-Ray Data Booklet); N 1s at 405.52 eV in NH3 gas (as given by Jana and Herbert, 2023).", "known_errors": "Our lab check was on faces of metals, clean and with atoms or small molecules. r²SCAN missed 19 measured shifts of the substrate's own top atoms by 0.07 eV on average, or 20% of their mean size (RPBE by 0.06 eV and PBEsol by 0.06 eV), and by 0.1 at most, and had the right sign in 15 of the 15 of 0.2 eV or more. It missed 34 binding energies by 0.20 eV on average, or 0.05% (RPBE by 0.26 eV and PBEsol by 0.27 eV), and by 0.7 at most. In a change of those from one species or surface to another it missed by 0.29 eV, or 23% of the changes' mean size. That met our own marks. It had no case like this one, with such a species on this sort of substrate, so these values' errors may be larger. A transition metal's own line in a compound is less sure: r²SCAN missed 6 measured shifts of Ti, Cr, Fe and Co between gases by 0.45 eV on average, or 18% (HSE06 by 0.30 eV). The scale of W and Ti is set in a metallic crystal, and carries over to other materials less well. On such scales r²SCAN's binding energies of gases were off from measurements by -0.1 to +0.1 eV for Sn, -1.2 to -0.3 eV for Ti, -1.1 to -0.3 eV for Cr, +0.3 to +0.4 eV for Fe and +0.2 to +0.9 eV for Co (at most 0.3%), and no other element was tested. A distance between such a line and another element's has that error too, and shifts between like compounds should be surer. On the molecules by which we chose the PAW files, r²SCAN's shifts differed on average from those of all-electron PySCF, whose whole core relaxes, by 0.07 eV for W (1%; 4 molecules; 0.03 eV in the final-state part alone), 0.09 eV for Cl (3%; 7 molecules; 0.03 eV in the final-state part alone), 0.09 eV for Ti (3%; 3 molecules; 0.10 eV in the final-state part alone) and 0.04 eV for N (1%; 8 molecules; 0.02 eV in the final-state part alone). In tests on Al, Cu or Ru, a line moved by 0.02 eV on average and 0.07 at most with the holes twice as far apart, at the same coverage (6 holes, in PBEsol); by 0.01 eV on average and 0.02 at most with a finer k-mesh (6 holes, in PBEsol); by 0.04 eV on average and 0.14 at most with a cutoff of 600 eV and exact projectors (6 holes, in r²SCAN). At the top of a tall species the holes' distance moved one by 0.11 eV. No thicker slab of a metal was tested. No shift of a surface species from a free molecule was checked against measurements, and such a one also has the error of the face's vacuum level. The lines are for this coverage, and include the field of the species in the other cells. In three PBEsol tests outside metals, a quarter of the coverage moved a line by 0.14 to 0.37 eV, or 14 to 27% of the species' change to the vacuum level. A line also depends on its structure: bonds 0.02 Å shorter moved one molecule's Hf 4f by 0.22 eV.", "substrate": {"about": "Its own lines are of a hole in a supercell of 128 atoms of the bulk crystal, at the slab's calculated lattice. The scales' crystals have lattices of their own, so even a pure metal's line can differ a little from the one that sets its scale.", "binding_energy_eV": {"Ti 2p3/2": {"r²SCAN": 454.73, "RPBE": 454.75, "PBEsol": 454.76}, "N 1s": {"r²SCAN": 397.22, "RPBE": 397.22, "PBEsol": 397.43}}, "clean_face's_work_function_eV": {"r²SCAN": 2.71, "RPBE": 2.63, "PBEsol": 2.91}, "work_function_with_the_species_in_r²SCAN_eV": 4.76}, "lines": [{"line": "W 4f7/2", "atom": "W1", "which_is": "W in Cl4W, bonded to 4 Cl, and to N and Ti of the surface", "atoms_like_it_with_itself": 1, "bond_lengths_ang": {"Cl": [2.37, 2.38, 2.39, 2.42], "surface N": [1.99], "surface Ti": [2.7]}, "height_over_the_clean_face's_outermost_heavy_atom_ang": 1.9, "binding_energy_eV": {"r²SCAN": 31.85, "RPBE": 31.88, "PBEsol": 31.89}, "shifts": [{"from": "free WCl6's W bonded to 6 Cl", "eV": {"r²SCAN": -8.61, "RPBE": -8.14, "PBEsol": -7.82}, "initial-state_part_in_r²SCAN_eV": -5.57, "final-state_part_in_r²SCAN_eV": -3.04}], "in_r²SCAN": {"bader_charge_without_and_with_the_hole_e": [1.47, 1.08], "species'_gain_of_bader_electrons_with_the_hole": 1.22, "correction_for_the_hole's_images_already_included_eV": 0.0}}, {"line": "Cl 2p3/2", "atom": "Cl2", "which_is": "Cl, bonded to Ti of the surface", "atoms_like_it_with_itself": 2, "bond_lengths_ang": {"surface Ti": [2.3]}, "height_over_the_clean_face's_outermost_heavy_atom_ang": 2.4, "binding_energy_eV": {"r²SCAN": 197.81, "RPBE": 197.82, "PBEsol": 197.82}, "shifts": [{"from": "free WCl6's Cl bonded to W", "eV": {"r²SCAN": -5.18, "RPBE": -5.14, "PBEsol": -4.96}, "initial-state_part_in_r²SCAN_eV": -3.55, "final-state_part_in_r²SCAN_eV": -1.63}], "in_r²SCAN": {"bader_charge_without_and_with_the_hole_e": [-0.64, 0.01], "species'_gain_of_bader_electrons_with_the_hole": 0.54, "range_of_the_like_atoms'_initial-state_shifts_from_this_one_eV": [0.0, 0.05], "correction_for_the_hole's_images_already_included_eV": -0.03}}, {"line": "Cl 2p3/2", "atom": "Cl3", "which_is": "Cl in Cl4W, bonded to W, and to Ti of the surface", "atoms_like_it_with_itself": 4, "bond_lengths_ang": {"W": [2.42], "surface Ti": [2.47]}, "height_over_the_clean_face's_outermost_heavy_atom_ang": 2.4, "binding_energy_eV": {"r²SCAN": 199.12, "RPBE": 199.13, "PBEsol": 199.14}, "shifts": [{"from": "free WCl6's Cl bonded to W", "eV": {"r²SCAN": -3.87, "RPBE": -3.82, "PBEsol": -3.63}, "initial-state_part_in_r²SCAN_eV": -2.07, "final-state_part_in_r²SCAN_eV": -1.8}], "in_r²SCAN": {"bader_charge_without_and_with_the_hole_e": [-0.62, -0.05], "species'_gain_of_bader_electrons_with_the_hole": 0.73, "range_of_the_like_atoms'_initial-state_shifts_from_this_one_eV": [-0.26, 0.13], "correction_for_the_hole's_images_already_included_eV": -0.01}}, {"line": "Ti 2p3/2", "atom": "Ti4", "which_is": "surface Ti bonded to 5 N, and to Cl and W of the species", "atoms_like_it_with_itself": 1, "bond_lengths_ang": {"N": [2.11, 2.14, 2.15, 2.16, 2.18], "species Cl": [2.46], "species W": [2.7]}, "height_over_the_clean_face's_outermost_heavy_atom_ang": 0.0, "binding_energy_eV": {"r²SCAN": 454.83, "RPBE": 454.81, "PBEsol": 454.81}, "shifts": [{"from": "the substrate's own line", "eV": {"r²SCAN": 0.1, "RPBE": 0.06, "PBEsol": 0.05}, "initial-state_part_in_r²SCAN_eV": 0.01, "final-state_part_in_r²SCAN_eV": 0.09}], "in_r²SCAN": {"bader_charge_without_and_with_the_hole_e": [1.77, 1.41], "correction_for_the_hole's_images_already_included_eV": 0.0}}, {"line": "N 1s", "atom": "N5", "which_is": "surface N bonded to 5 Ti, and to W of the species", "atoms_like_it_with_itself": 1, "bond_lengths_ang": {"Ti": [1.99, 2.16, 2.16, 2.18, 2.2], "species W": [1.99]}, "height_over_the_clean_face's_outermost_heavy_atom_ang": 0.0, "binding_energy_eV": {"r²SCAN": 397.93, "RPBE": 397.95, "PBEsol": 398.16}, "shifts": [{"from": "the substrate's own line", "eV": {"r²SCAN": 0.71, "RPBE": 0.73, "PBEsol": 0.73}, "initial-state_part_in_r²SCAN_eV": 0.68, "final-state_part_in_r²SCAN_eV": 0.03}], "in_r²SCAN": {"bader_charge_without_and_with_the_hole_e": [-1.72, -1.46], "correction_for_the_hole's_images_already_included_eV": 0.0}}, {"line": "Ti 2p3/2", "atom": "Ti6", "which_is": "surface Ti bonded to 5 N, and to Cl of the species", "atoms_like_it_with_itself": 5, "bond_lengths_ang": {"N": [2.05, 2.11, 2.12, 2.15, 2.18], "species Cl": [2.47]}, "height_over_the_clean_face's_outermost_heavy_atom_ang": 0.0, "binding_energy_eV": {"r²SCAN": 455.01, "RPBE": 454.98, "PBEsol": 454.98}, "shifts": [{"from": "the substrate's own line", "eV": {"r²SCAN": 0.28, "RPBE": 0.23, "PBEsol": 0.22}, "initial-state_part_in_r²SCAN_eV": 0.38, "final-state_part_in_r²SCAN_eV": -0.1}], "in_r²SCAN": {"bader_charge_without_and_with_the_hole_e": [1.86, 1.48], "range_of_the_like_atoms'_initial-state_shifts_from_this_one_eV": [-0.18, 0.31], "correction_for_the_hole's_images_already_included_eV": 0.0}}], "agreement_of_the_functionals": {"shifts_whose_sign_they_agree_on": 5, "shifts_whose_sign_they_disagree_on": 0, "other_shifts_within_0.1_eV_of_zero_in_one_or_more": 1, "their_mean_span": "0.23 eV, or 7% of the shifts' mean size"}, "clean_face's_top_atoms'_binding_energies_in_r²SCAN_eV": ["N bonded to 5 Ti, 0.0 Å deep: 396.83", "Ti bonded to 5 N, 0.2 Å deep: 454.80", "N bonded to 6 Ti, 2.2 Å deep: 397.44", "Ti bonded to 6 N, 2.2 Å deep: 454.55"], "structure": {"about": "In Å, with z along the outward normal. The atoms with lines are numbered, and the rest of the species and the slab's nearest atoms follow.", "cell_ang": [[10.77, 0.0, 0.0], [0.0, 10.77, 0.0], [0.0, 0.0, 19.0]], "atoms": ["W1 0.00 0.00 0.00", "Cl2 -3.30 4.12 0.45", "Cl3 -2.33 -0.41 0.52", "Ti4 0.29 -1.91 -1.88", "N5 -0.16 0.20 -1.97", "Ti6 -2.29 -0.26 -1.95", "Cl 2.26 0.49 0.56", "Cl 1.30 5.03 0.45", "Cl -0.52 2.27 0.51", "Cl 0.44 -2.26 0.55", "Ti -0.13 0.18 -3.96", "N -4.31 -0.64 -1.99", "N -2.21 -0.22 -4.06", "N 0.70 -3.98 -2.06", "N -1.81 -2.33 -2.02", "N 2.38 -1.50 -2.03", "N -2.65 1.86 -2.00", "Ti 1.97 0.58 -1.88", "N 0.27 -1.88 -4.06", "Ti -0.57 2.36 -1.94", "Ti 1.14 4.79 -1.82", "Ti -3.09 3.94 -1.84", "Ti -3.88 -2.73 -2.11", "Ti -4.26 -0.63 -4.11", "N -0.55 2.26 -4.05", "Ti -4.70 1.45 -2.10", "N 1.92 0.61 -4.05", "Ti -1.78 -2.27 -4.10", "Ti 2.78 -3.55 -2.10", "Ti -1.39 -4.39 -2.09", "N 1.54 2.69 -2.01", "Ti -2.60 1.86 -4.09", "Ti 2.31 -1.45 -4.10", "Ti 0.69 -3.96 -4.10"]}, "run_times": ["the ground state of a slab in VASP, in PBEsol and then RPBE and then r²SCAN (111 atoms): 2,172 s on 16 vCPUs (AMD EPYC).", "a core hole of a slab in VASP, in PBEsol and then RPBE and then r²SCAN, 6 runs (111 atoms): 2,327 to 4,759 s each on 16 vCPUs (AMD EPYC, Intel Xeon)."]}